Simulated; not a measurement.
{"formula": "Al2Si2O7", "space_group": "C2/c", "property": "orbital make-up of the electronic states", "method": {"name": "r²SCAN, with Löwdin's projections of the states", "program": "our DFT code", "known_error": "In our tests on 61 crystals, our DFT code and VASP agreed within 0.05 eV on a centre and 1 point on a share nine times in ten, but another choice of orbitals often changes a share by 10 to 60% of itself, and typically moves a centre by 0.1 eV, or by 0.3 for an early metal's d and 0.7 for a metal's p."}, "notes": ["Our DFT code projects the states on free atoms' orbitals, made orthogonal by Löwdin's method, and our own script averages over energy, so counts and shares are approximate.", "A shell's centre is the mean energy of the middle 80% of its filled states, over all its element's atoms, and its marks are the means around their 10% and 90% points. Its count includes its share of the bonds, so a formally empty shell has one too.", "What a shell has below the lowest energy that is counted, as in the 2s bands of N, O and F, is left out, so its count can be short.", "Energies are from the valence-band top, and states are counted down to −12 eV. A shell may have gaps between its marks, so its centre is a mean and needn't be a level. Weight in a distant band can pull a mark far out, and the centre too.", "The shares of the highest filled and the lowest empty state are means over any states that are degenerate with them. Those within 0.3 eV can differ, since a flatter band nearby can outweigh that state.", "The remaining notes are on the crystal's structure and ground state.", "The gap in r²SCAN is typically 20 to 30% too narrow, by our tests."], "caution": "Some of these results are doubtful; see the notes after them.", "values": {"filled_shells": {"Al 3p": {"electrons_per_atom": 0.7, "centre_eV": -4.04, "lower_mark_eV": -6.4, "upper_mark_eV": -1.8}, "Si 3p": {"electrons_per_atom": 0.9, "centre_eV": -4.56, "lower_mark_eV": -6.6, "upper_mark_eV": -2.0}, "O 2p": {"electrons_per_atom": 5.2, "centre_eV": -2.89, "lower_mark_eV": -6.3, "upper_mark_eV": -0.5}}, "shares_within_0.3_eV_of_the_valence_band_top_percent": {"O 2p": 98, "Si 3p": 1, "the rest": 1}, "shares_within_0.3_eV_of_the_conduction_band_bottom_percent": {"Al 3p": 5, "O 2p": 2, "Si 3p": 2, "the rest": 91}, "shares_of_the_highest_filled_state_percent": {"O 2p": 98, "Si 3p": 1, "the rest": 1}, "shares_of_the_lowest_empty_state_percent": {"Al 3p": 1, "O 2p": 1, "the rest": 98}}, "structure": {"cell": {"a": 6.91, "b": 7.656, "c": 9.4, "beta": 111.5}, "sites": [["Al", "8f", 0.1753, 0.0743, 0.4782], ["Si", "8f", 0.2386, 0.2533, 0.7953], ["O", "4e", 0, 0.6817, 0.25], ["O", "8f", 0.1078, 0.0901, 0.1055], ["O", "8f", 0.2144, 0.4209, 0.106], ["O", "8f", 0.2192, 0.2685, 0.366]], "relaxed_in": "r²SCAN", "starting_structure": "a calculated one from the Materials Project"}, "ground_state": {"method": "r²SCAN", "program": "our DFT code", "energy_above_hull_meV_per_atom": 8, "magnetic_order": "none"}, "notes_on_the_results": {"notes": ["The rest of the states lies in shells that aren't named, such as most elements' outer s, or in no orbital, as between the atoms. At the conduction-band bottom it is so large that the named shells are a poor description."]}, "run_times": {"this_property": ["Our DFT code, r²SCAN single point with density of states (22 atoms, 75 k-points, 847-point k-mesh for the density of states): 21 s on 16 vCPUs (AMD EPYC)."]}}